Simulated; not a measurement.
{"series": "Guests put into the same voids of amorphous Ta₃₉Al₁₄N₄₇, in which only the guest changes", "guest": "Ga", "host": "amorphous Ta₃₉Al₁₄N₄₇", "what": "One extra Ga atom, put in turn into each cell's roomiest void and the roomiest that lies 4.5 Å or more from that, and the lowest way that was found out of the place in which it comes to rest. That can be the site of a host atom, which it has pushed away. These are single hops, often uphill or with neighbours moving too, and not a path across the film.", "method": "Plane-wave PAW DFT in our DFT code, in neutral cells at the host's own lattice, with a Gaussian smearing of 0.1 eV and no vibrational terms. r²SCAN relaxed the atoms to about 0.025 eV/Å, and ran climbing-image elastic bands to 0.06, at the one k-point (¼, ¼, ¼) and without the program's default test that a top has only one unstable direction. Its energies are single points with a search for lower electronic states, on a shifted 2×2×2 mesh, with a smooth cutoff centred on 510 eV, and are extrapolated to no smearing. PBEsol and RPBE have the same structures, scaled to the host's volume in that functional, with no relaxation or search of their own, so a very low barrier can come out negative. They start from r²SCAN's state, or for a foreign guest from V to Ni afresh, with a moment on it.", "search": "The learned potential PET-MAD-S 1.6 let the guest fall, up to six times, to any lower state that it found within 2 Å or behind a barrier under 0.3 eV. It then pulled it in up to 16 directions until it rested in a well 2 Å or more away, and relaxed up to six of those paths. r²SCAN ran up to four of the lowest. From r²SCAN's start, another learned potential then made bands to up to 32 points around the guest, and r²SCAN ran up to three of the lowest. Where r²SCAN met a lower start, both searches proposed again from there, for up to six rounds in all. r²SCAN's lowest band from the last start that moves the guest 1.8 Å or more is given, with any that ends in a well preferred. In 1 of the voids a like guest's result pointed to a much lower path or site, so its path, or its whole structure with this guest in its place, was tried too, with more rounds from any lower start. ", "definitions": "The solution energy is the cell's with the guest, less the host's and that of an atom of the guest's element. Where the host relaxed to a lower state once the guest was taken out, that state is the reference (host_settled_by_eV). The barrier is the path's top over its start, and the top over the element is the sum of those two. Any settling of the glass along the path counts in its top and end. An element's reference is its crystal, relaxed in each functional: orthorhombic (α) Ga. A rate is (kT/h) exp(−barrier/kT), with that prefactor assumed, for a guest that is already at the start. It ignores the hop back, and so is no rate of diffusion. Neighbours lie within 0.45 Å of the sum of the two covalent radii. Charges and volumes are Bader's, and are null where the program warned of unstable basins at or beside the guest, and for Be, whose charges proved erratic. Moments are Hirshfeld's, and in a host that is otherwise no magnet a small one on the cell alone may be an artefact. atoms_near lists those within 3.6 Å of the guest, by their x, y and z from it in Å. band is at the one k-point, and gives each image's distance of the guest from its start in Å, and its energy in eV. Of the other bands, an unfinished one was usually stopped as too high, so its top is no saddle, and one to no well ends under 0.05 eV below its top. band's_warnings are the program's own codes. estimated_change_at_a_relaxed_volume_eV comes from the pressures and the bulk modulus, and isn't included in any value.", "lab_check": "This missed its check. It rests on three loose measurements of Cu's activation energy, with a mark of 25% on average. The last probably includes the energy of solution, and our mean top over the element is 58% under it. We found no value that we could use for amorphous Ta–N, Ta–Si–N, Ti–Si–N, W–N or a carbide. In 32 scored cases in metallic glasses the same barrier was on average 53% off, and too low in all. So these single hops' barriers and rates shouldn't be taken for those of long-range diffusion. No solution energy was checked.", "known_errors": "Sites differ, so in nitrides and carbides a case's mean solution energy has a standard error of about 0.24 eV (34% of its typical size), and its mean barrier one of 0.23 eV (18%). In other hosts those are 0.16 eV (26%) and 0.18 eV (16%). A missed path leaves a barrier too high, and a missed site leaves a solution energy too high and usually its barrier too low. A settling of the glass that no run exposed counts as binding, and leaves a solution energy too low. The later rounds of the search lowered the first round's top by over 0.1 eV in 161 of 791 voids. In 5% of hops the motion across the top is chiefly the host's, so the barrier of the guest's own step may differ. In 15 cases, a search twice as hard from another seed moved 90 solution energies by a mean of 0.24 eV (31% of their mean size): 22 down and 14 up by over 0.1 eV, and at worst by 2.0. It moved 88 barriers by a mean of 0.29 eV (22% of their mean size): 22 down and 24 up by over 0.1 eV, and at worst by 2.5. It moved those 15 cases' mean barriers by a mean of 0.16 eV (12% of their mean size). Going from the one k-point to the mesh moved 1309 barriers of voids and vacancies by a mean of 0.05 eV (5% of their mean size), and a 3×3×3 mesh then moved 16 voids' barriers by a mean of 0.02 eV (1% of their mean size). VASP's r²SCAN, on the same structures, differed from 23 barriers by a mean of 0.005 eV (0.5% of their mean size). The test of a top's order left 13 voids' barriers unchanged, 12 of them in metallic glasses. Three more, in trial cells of nitrides, gave no comparison, as the repeat found a lower start. No larger cell was tried.", "the_host": {"cells": "3 periodic cells with no surface, chosen from four or five for a low energy and no strong Bragg peak, though so small a cell can be partly ordered or demixed. Learned potentials quenched them from the melt (NEP89, under 1 GPa, at about 500 and 600 K/ps; PET-MAD-S 1.6 at about 200 K/ps), with springs to keep hot anions from pairing. The learned PET-MAD-S 1.6 annealed each briefly and kept whichever of 430 or more local disturbances, swaps of unlike atoms among them, lowered it, and r²SCAN relaxed it to about zero stress. Such a glass can still settle further, and a deposited film can be more porous, less pure or crystalline.", "atoms_in_a_cell": {"Al": 16, "N": 52, "Ta": 44}, "in_r²SCAN_without_spin": {"density_g_cm3": 11.05, "one_cell's_rough_bulk_modulus_GPa": 220, "states_at_the_Fermi_level_per_eV_and_atom": 0.23}}, "over_the_voids": {"solution_energy_eV": {"count": 6, "mean": {"r²SCAN": 1.78, "PBEsol": 1.46, "RPBE": 1.75}, "r²SCAN's_range": [0.81], "r²SCAN's_standard_error": 0.39, "methods'_agreement_beyond_0.05_eV": {"on_each_member's_sign": {"agree": 6, "disagree": 0}, "on_each_pair's_order": {"agree": 13, "disagree": 1, "too_close_to_tell": 1}}}, "barrier_eV": {"count": 6, "mean": {"r²SCAN": 1.22, "PBEsol": 1.13, "RPBE": 1.09}, "r²SCAN's_range": [0.99], "r²SCAN's_standard_error": 0.09, "methods'_agreement_beyond_0.05_eV": {"on_each_member's_sign": {"agree": 6, "disagree": 0}, "on_each_pair's_order": {"agree": 9, "disagree": 2, "too_close_to_tell": 4}}}, "top_over_the_element_eV": {"count": 6, "mean": {"r²SCAN": 3.0, "PBEsol": 2.6, "RPBE": 2.84}, "r²SCAN's_range": [2.0, 4.3], "r²SCAN's_standard_error": 0.4, "methods'_agreement_beyond_0.05_eV": {"on_each_member's_sign": {"agree": 6, "disagree": 0}, "on_each_pair's_order": {"agree": 12, "disagree": 1, "too_close_to_tell": 2}}}}, "voids": [{"cell": 1, "doubts": ["Some of these results are doubtful; see the notes after them."], "solution_energy_eV": {"r²SCAN": 2.87, "PBEsol": 2.64, "RPBE": 2.8}, "barrier_eV": {"r²SCAN": 1.43, "PBEsol": 1.42, "RPBE": 1.26}, "top_over_the_element_eV": {"r²SCAN": 4.3, "PBEsol": 4.05, "RPBE": 4.05}, "end_over_start_eV": {"r²SCAN": 0.1, "PBEsol": 0.09, "RPBE": 0.08}, "log10_of_the_hop's_rate_per_s": {"100 °C": {"r²SCAN": -6.5, "PBEsol": -6.2, "RPBE": -4.1, "spread": 2.4}, "400 °C": {"r²SCAN": 2.4, "PBEsol": 2.5, "RPBE": 3.8, "spread": 1.4}}, "in_r²SCAN": {"start's_distance_from_the_void_Å": 3.0, "at_the_start": {"neighbours": {"N": {"count": 2, "shortest_Å": 2.0, "mean_Å": 2.0}, "Ta": {"count": 6, "shortest_Å": 2.51, "mean_Å": 2.81}}, "charge_e": 0.38, "volume_Å³": 13.7, "moment_μB": 0.0}, "host_atoms_displaced_over_1_Å_at_the_start": {"Ta": 1}, "rise_in_the_cell's_pressure_on_insertion_GPa": 2.6, "estimated_change_at_a_relaxed_volume_eV": {"solution_energy": -0.12, "barrier": -0.07}, "at_the_top": {"neighbours": {"N": {"count": 2, "shortest_Å": 2.06, "mean_Å": 2.08}, "Ta": {"count": 7, "shortest_Å": 2.52, "mean_Å": 2.81}}, "charge_e": 0.11, "volume_Å³": 13.8, "moment_μB": 0.0, "atoms_near": "N 1.50 1.30 0.52; N 0.96 -0.43 -1.82; Ta -1.17 -0.21 2.23; Ta -0.42 -2.57 0.07; Ta -0.25 2.59 0.01; N 1.40 -2.18 0.67; Ta -0.64 0.66 -2.55; Ta -2.83 1.01 0.15; Ta 2.32 1.30 -1.44; N 0.60 2.29 -1.98; Ta 2.65 -1.59 -0.81; N -1.53 -2.18 1.89; N -2.15 1.90 -1.77; Ta 1.74 -1.66 2.52; Ta 1.37 1.60 2.80; N -1.75 -0.97 -2.88"}, "moving_most_across_the_top": "N, 4.2 Å from the guest", "at_the_end": {"neighbours": {"N": {"count": 1, "shortest_Å": 1.9, "mean_Å": 1.9}, "Ta": {"count": 7, "shortest_Å": 2.51, "mean_Å": 2.74}}, "charge_e": -0.36, "volume_Å³": 15.9, "moment_μB": 0.0}, "jump_Å": 2.58, "neighbours_left_behind": 6, "other_atoms_that_moved_over_1_Å": ["Ta 1.6", "N 1.5"], "band": [[0.0, 0.0], [0.6, 0.11], [1.1, 1.15], [1.2, 0.78], [1.6, 0.73], [1.8, 1.39], [2.0, 1.27], [2.5, 0.76], [2.7, 0.48], [2.6, 0.03]], "other_bands'_tops_eV": ["1.63 (unfinished)", "1.66 (unfinished)", "1.92 (unfinished)", "2.08 (unfinished)", "3.33 (unfinished)"], "moved_with_spin": false, "rise_in_the_cell's_pressure_from_start_to_top_GPa": 0.68}, "notes_on_the_results": {"doubts": ["The motion across the top is chiefly that of other atoms, so the barrier of the hopping atom's own step may differ."]}}, {"cell": 1, "barrier_eV": {"PBEsol": 1.01, "RPBE": 0.93}, "end_over_start_eV": {"PBEsol": 1.03, "RPBE": 0.87}, "log10_of_the_hop's_rate_per_s": {"100 °C": {"r²SCAN": -2.8, "PBEsol": -0.7, "RPBE": 0.3, "spread": 3.1}, "400 °C": {"r²SCAN": 4.5, "PBEsol": 5.6, "RPBE": 6.2, "spread": 1.7}}, "in_r²SCAN": {"start's_distance_from_the_void_Å": 0.4, "at_the_start": {"neighbours": {"Al": {"count": 3, "shortest_Å": 2.57, "mean_Å": 2.65}, "N": {"count": 3, "shortest_Å": 1.95, "mean_Å": 2.07}, "Ta": {"count": 4, "shortest_Å": 2.54, "mean_Å": 2.83}}, "charge_e": 0.55, "volume_Å³": 13.0, "moment_μB": 0.0}, "host_atoms_displaced_over_1_Å_at_the_start": {}, "rise_in_the_cell's_pressure_on_insertion_GPa": 1.37, "estimated_change_at_a_relaxed_volume_eV": {"solution_energy": -0.03, "barrier": -0.01}, "at_the_top": {"neighbours": {"Al": {"count": 6, "shortest_Å": 2.62, "mean_Å": 2.69}, "N": {"count": 3, "shortest_Å": 2.01, "mean_Å": 2.07}, "Ta": {"count": 2, "shortest_Å": 2.55, "mean_Å": 2.85}}, "charge_e": 0.65, "volume_Å³": 12.6, "moment_μB": 0.0}, "moving_most_across_the_top": "Al, 2.6 Å from the guest", "at_the_end": {"neighbours": {"Al": {"count": 6, "shortest_Å": 2.64, "mean_Å": 2.71}, "N": {"count": 3, "shortest_Å": 1.98, "mean_Å": 2.05}, "Ta": {"count": 2, "shortest_Å": 2.56, "mean_Å": 2.79}}, "charge_e": 0.71, "volume_Å³": 12.3, "moment_μB": 0.0}, "jump_Å": 2.07, "neighbours_left_behind": 6, "other_atoms_that_moved_over_1_Å": ["Al 1.0", "N 1.0"], "band": [[0.0, 0.0], [0.1, 0.29], [0.2, 0.74], [1.0, 0.64], [1.7, 0.3], [1.8, 0.6], [1.6, 0.99], [1.6, 0.94], [1.9, 1.08], [2.1, 1.0]], "other_bands'_tops_eV": ["1.10", "1.23", "1.98 (unfinished)", "1.98 (unfinished)", "2.31 (unfinished)"], "moved_with_spin": false, "rise_in_the_cell's_pressure_from_start_to_top_GPa": 0.13}}, {"cell": 2, "solution_energy_eV": {"r²SCAN": 0.81, "PBEsol": 0.44, "RPBE": 0.81}, "barrier_eV": {"r²SCAN": 1.19, "PBEsol": 1.28}, "top_over_the_element_eV": {"r²SCAN": 2.0, "PBEsol": 1.72, "RPBE": 1.89}, "end_over_start_eV": {"r²SCAN": 1.05, "PBEsol": 1.28, "RPBE": 0.96}, "log10_of_the_hop's_rate_per_s": {"100 °C": {"r²SCAN": -3.2, "PBEsol": -4.4, "RPBE": -1.7, "spread": 2.7}, "400 °C": {"r²SCAN": 4.2, "PBEsol": 3.6, "RPBE": 5.1, "spread": 1.5}}, "in_r²SCAN": {"start's_distance_from_the_void_Å": 1.7, "at_the_start": {"neighbours": {"N": {"count": 1, "shortest_Å": 2.09, "mean_Å": 2.09}, "Ta": {"count": 5, "shortest_Å": 2.61, "mean_Å": 2.86}}, "charge_e": null, "moment_μB": 0.0}, "host_atoms_displaced_over_1_Å_at_the_start": {"N": 1}, "rise_in_the_cell's_pressure_on_insertion_GPa": 1.57, "estimated_change_at_a_relaxed_volume_eV": {"solution_energy": -0.02, "barrier": -0.06}, "at_the_top": {"neighbours": {"N": {"count": 1, "shortest_Å": 2.2, "mean_Å": 2.2}, "Ta": {"count": 4, "shortest_Å": 2.59, "mean_Å": 2.77}}, "charge_e": -0.27, "volume_Å³": 19.4, "moment_μB": 0.0}, "moving_most_across_the_top": "the guest", "at_the_end": {"neighbours": {"Al": {"count": 1, "shortest_Å": 2.77, "mean_Å": 2.77}, "Ta": {"count": 4, "shortest_Å": 2.51, "mean_Å": 2.65}}, "charge_e": -0.52, "volume_Å³": 20.2, "moment_μB": 0.0}, "jump_Å": 2.06, "neighbours_left_behind": 4, "other_atoms_that_moved_over_1_Å": ["Ta 1.1"], "band": [[0.0, 0.0], [0.4, 0.17], [0.8, 0.38], [1.2, 0.65], [1.3, 0.86], [1.5, 1.07], [1.7, 1.18], [2.1, 1.11]], "other_bands'_tops_eV": ["1.18", "1.18", "5.06", "1.87 (unfinished)", "2.08 (unfinished)"], "moved_with_spin": false, "rise_in_the_cell's_pressure_from_start_to_top_GPa": 1.0}}, {"cell": 2, "solution_energy_eV": {"r²SCAN": 1.53, "PBEsol": 1.2, "RPBE": 1.45}, "barrier_eV": {"r²SCAN": 0.99, "PBEsol": 1.0, "RPBE": 0.93}, "top_over_the_element_eV": {"r²SCAN": 2.52, "PBEsol": 2.2, "RPBE": 2.38}, "end_over_start_eV": {"r²SCAN": -0.17, "PBEsol": 0.4, "RPBE": 0.06}, "log10_of_the_hop's_rate_per_s": {"100 °C": {"r²SCAN": -0.5, "PBEsol": -0.6, "RPBE": 0.3, "spread": 0.9}, "400 °C": {"r²SCAN": 5.7, "PBEsol": 5.6, "RPBE": 6.2, "spread": 0.6}}, "in_r²SCAN": {"start's_distance_from_the_void_Å": 2.7, "at_the_start": {"neighbours": {"Al": {"count": 1, "shortest_Å": 2.73, "mean_Å": 2.73}, "N": {"count": 2, "shortest_Å": 2.04, "mean_Å": 2.15}, "Ta": {"count": 6, "shortest_Å": 2.54, "mean_Å": 2.84}}, "charge_e": null, "moment_μB": 0.0, "atoms_near": "N -1.78 -0.20 -0.98; N 0.13 1.92 -1.20; Ta 0.13 2.35 0.97; N 1.56 -1.48 1.44; Ta 2.18 1.24 -1.00; Ta 1.99 -1.73 -0.68; Ta -0.33 -0.90 -2.56; Al 0.23 -0.76 2.62; N 1.04 0.98 2.46; Al -2.69 -0.99 0.57; N 0.25 -2.70 -1.20; N -1.51 -1.47 2.12; Ta -1.91 1.91 -1.34; Ta 2.91 0.32 1.59; N -2.01 2.82 0.44"}, "host_atoms_displaced_over_1_Å_at_the_start": {}, "rise_in_the_cell's_pressure_on_insertion_GPa": 1.63, "estimated_change_at_a_relaxed_volume_eV": {"solution_energy": -0.03, "barrier": -0.05}, "at_the_top": {"neighbours": {"N": {"count": 1, "shortest_Å": 2.14, "mean_Å": 2.14}, "Ta": {"count": 6, "shortest_Å": 2.56, "mean_Å": 2.8}}, "charge_e": -0.12, "volume_Å³": 16.3, "moment_μB": 0.0}, "moving_most_across_the_top": "N, 3.1 Å from the guest", "at_the_end": {"neighbours": {"Al": {"count": 1, "shortest_Å": 2.77, "mean_Å": 2.77}, "Ta": {"count": 6, "shortest_Å": 2.41, "mean_Å": 2.61}}, "charge_e": -1.2, "volume_Å³": 19.5, "moment_μB": 0.0}, "jump_Å": 2.38, "neighbours_left_behind": 5, "other_atoms_that_moved_over_1_Å": ["N 3.2", "N 1.1"], "band": [[0.0, 0.0], [0.0, 0.08], [0.1, 0.58], [0.3, 0.9], [0.5, 0.69], [0.4, 0.06], [0.6, 0.0], [0.4, -0.08], [0.6, 0.0], [1.4, 0.21], [2.4, -0.11]], "band's_warnings": ["neb_end_point"], "other_bands'_tops_eV": ["1.28 (unfinished)", "1.57 (unfinished)", "1.58 (unfinished)", "1.64 (unfinished)"], "proposed_paths_that_gave_no_band": 1, "moved_with_spin": false, "rise_in_the_cell's_pressure_from_start_to_top_GPa": 0.76}}, {"cell": 3, "solution_energy_eV": {"r²SCAN": 1.55, "PBEsol": 1.38, "RPBE": 1.46}, "barrier_eV": {"r²SCAN": 0.99, "PBEsol": 0.72, "RPBE": 1.07}, "top_over_the_element_eV": {"r²SCAN": 2.54, "PBEsol": 2.1, "RPBE": 2.52}, "end_over_start_eV": {"r²SCAN": 0.46, "PBEsol": 0.22, "RPBE": 0.68}, "log10_of_the_hop's_rate_per_s": {"100 °C": {"r²SCAN": -0.4, "PBEsol": 3.2, "RPBE": -1.6, "spread": 4.8}, "400 °C": {"r²SCAN": 5.8, "PBEsol": 7.8, "RPBE": 5.1, "spread": 2.7}}, "in_r²SCAN": {"start's_distance_from_the_void_Å": 3.0, "at_the_start": {"neighbours": {"Al": {"count": 1, "shortest_Å": 2.61, "mean_Å": 2.61}, "N": {"count": 1, "shortest_Å": 1.99, "mean_Å": 1.99}, "Ta": {"count": 7, "shortest_Å": 2.41, "mean_Å": 2.71}}, "charge_e": -0.5, "volume_Å³": 15.6, "moment_μB": 0.0}, "host_atoms_displaced_over_1_Å_at_the_start": {"N": 1}, "rise_in_the_cell's_pressure_on_insertion_GPa": 2.5, "estimated_change_at_a_relaxed_volume_eV": {"solution_energy": -0.12, "barrier": 0.11}, "at_the_top": {"neighbours": {"Al": {"count": 1, "shortest_Å": 2.52, "mean_Å": 2.52}, "N": {"count": 1, "shortest_Å": 1.9, "mean_Å": 1.9}, "Ta": {"count": 5, "shortest_Å": 2.57, "mean_Å": 2.82}}, "charge_e": 0.2, "volume_Å³": 15.3, "moment_μB": 0.0}, "moving_most_across_the_top": "the guest", "at_the_end": {"neighbours": {"N": {"count": 2, "shortest_Å": 2.0, "mean_Å": 2.11}, "Ta": {"count": 7, "shortest_Å": 2.77, "mean_Å": 2.98}}, "charge_e": 0.38, "volume_Å³": 14.7, "moment_μB": 0.0}, "jump_Å": 2.57, "neighbours_left_behind": 6, "other_atoms_that_moved_over_1_Å": [], "band": [[0.0, 0.0], [0.7, 0.28], [0.9, 0.18], [1.6, -0.02], [1.7, 0.57], [1.8, 0.94], [2.6, 0.41]], "band's_warnings": ["neb_end_point"], "other_bands'_tops_eV": ["1.23 (unfinished)", "1.41 (unfinished)", "1.43 (unfinished)", "1.79 (unfinished)", "1.91 (unfinished)"], "moved_with_spin": false, "rise_in_the_cell's_pressure_from_start_to_top_GPa": -1.92}}, {"cell": 3, "solution_energy_eV": {"PBEsol": 0.7, "RPBE": 1.04}, "end_over_start_eV": {"PBEsol": 1.39, "RPBE": 1.34}, "log10_of_the_hop's_rate_per_s": {"100 °C": {"r²SCAN": -8.1, "PBEsol": -5.7, "RPBE": -4.4, "spread": 3.7}, "400 °C": {"r²SCAN": 1.5, "PBEsol": 2.8, "RPBE": 3.6, "spread": 2.1}}, "in_r²SCAN": {"start's_distance_from_the_void_Å": 2.0, "at_the_start": {"neighbours": {"Al": {"count": 2, "shortest_Å": 2.51, "mean_Å": 2.64}, "N": {"count": 1, "shortest_Å": 2.18, "mean_Å": 2.18}, "Ta": {"count": 5, "shortest_Å": 2.76, "mean_Å": 2.86}}, "charge_e": null, "moment_μB": 0.0}, "host_atoms_displaced_over_1_Å_at_the_start": {"Al": 2}, "rise_in_the_cell's_pressure_on_insertion_GPa": 0.79, "estimated_change_at_a_relaxed_volume_eV": {"solution_energy": -0.01, "barrier": -0.03}, "at_the_top": {"neighbours": {"Al": {"count": 1, "shortest_Å": 2.65, "mean_Å": 2.65}, "N": {"count": 1, "shortest_Å": 2.24, "mean_Å": 2.24}, "Ta": {"count": 6, "shortest_Å": 2.68, "mean_Å": 2.97}}, "charge_e": 0.18, "volume_Å³": 15.9, "moment_μB": 0.0}, "moving_most_across_the_top": "the guest", "at_the_end": {"neighbours": {"Al": {"count": 1, "shortest_Å": 2.63, "mean_Å": 2.63}, "N": {"count": 3, "shortest_Å": 2.15, "mean_Å": 2.24}, "Ta": {"count": 7, "shortest_Å": 2.73, "mean_Å": 2.92}}, "charge_e": null, "moment_μB": 0.0}, "jump_Å": 2.1, "neighbours_left_behind": 5, "other_atoms_that_moved_over_1_Å": [], "band": [[0.0, 0.0], [0.3, 0.22], [0.8, 0.84], [1.1, 1.3], [1.7, 1.55], [2.0, 1.5], [2.1, 1.44]], "other_bands'_tops_eV": ["1.67", "2.04 (unfinished)", "2.28 (unfinished)", "2.36 (unfinished)", "2.53 (unfinished)", "2.55 (unfinished)", "3.29 (unfinished)"], "moved_with_spin": false, "rise_in_the_cell's_pressure_from_start_to_top_GPa": 0.62}}], "run_times": ["a search for paths on the learned potential PET-MAD-S 1.6 (113 atoms): 3,732 s on 16 vCPUs (AMD EPYC).", "r²SCAN relaxations and elastic bands in our DFT code, for a guest in a void, 21 runs (113 atoms): 34 to 187 s each on one H100.", "searches for saddles and their ends with a learned potential, and not DFT, 9 runs (113 atoms): 41 to 232 s each on one shared H100.", "searches for lower electronic states, and single points in r²SCAN, PBEsol and RPBE, in our DFT code, 6 runs (113 atoms): 108 to 134 s each on one H100.", "a search for paths on the learned potential PET-MAD-S 1.6, 4 runs (113 atoms): 1,527 to 2,762 s each on 4 vCPUs (AMD EPYC, AMD EPYC 9755).", "r²SCAN relaxation of an element's crystal in our DFT code (4 atoms): 23 s on 8 vCPUs (AMD EPYC).", "PBEsol relaxation of an element's crystal in our DFT code (4 atoms): 18 s on 8 vCPUs (AMD EPYC).", "RPBE relaxation of an element's crystal in our DFT code (4 atoms): 18 s on 8 vCPUs (AMD EPYC).", "searches for lower electronic states, and single points in r²SCAN, PBEsol and RPBE, in our DFT code, 3 runs (112 atoms): 40 to 44 s each on one H200."]}